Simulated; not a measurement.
{"formula": "SrAgBiF6", "space_group": "P4_2nm", "property": "electronic permittivity and Born charges", "method": {"name": "HSE06 perturbation theory, with the ions held, on the structure from r²SCAN", "program": "dft", "known_error": "In our tests of HSE06 on 19 crystals without moments, the electronic permittivity was typically 2% from the measured one, and at worst 35% too low."}, "notes": ["The indices and the reflectance, at normal incidence, hold well below the gap and above the vibrations, and the polarisability is by Clausius and Mossotti's relation. A single permittivity is a mean over directions, and the single index and the reflectance follow from the mean electronic permittivity. The principal indices are listed lowest first, and the birefringence is their spread.", "Tensors have x along a and y in the plane of a and b, and a Born tensor is that of the atom at its site's listed position, with a row for each direction of the field. An element's sites are numbered in the structure's order.", "The values leave out spin–orbit coupling.", "The remaining notes are on the crystal's structure and ground state.", "r²SCAN puts Cu's and Ag's filled d levels too high, so such a compound's gap is typically 1 to 2 eV too narrow, and can close.", "With spin–orbit coupling a gap in r²SCAN is usually too narrow, so it needn't be nearer the real one than the gap without."], "caution": "Some of these results are doubtful; see the notes after them.", "structure": {"cell": {"a": 5.406, "c": 11.425}, "sites": [["Ag", "2a", 0, 0, 0], ["Sr", "2a", 0, 0, 0.3338], ["Bi", "2a", 0, 0, 0.664], ["F", "4c", 0.1889, 0.1889, 0.5061], ["F", "4c", 0.1871, 0.1871, 0.8155], ["F", "4c", 0.2047, 0.2047, 0.1731]], "relaxed_in": "r²SCAN", "starting_structure": "a calculated one from the Alexandria database"}, "values": {"electronic_permittivity": 2.37, "refractive_index": 1.54, "principal_refractive_indices": [1.524, 1.524, 1.57], "birefringence": 0.047, "reflectance_below_the_gap": 0.045, "electronic_polarisability_Å3_per_formula_unit": 12.5, "electronic_permittivity_tensor": [[2.32, 0, 0], [0, 2.32, 0], [0, 0, 2.47]], "born_charges_e": [{"site": "Ag", "mean": 1.37, "tensor": [[1.31, -0.23, 0], [-0.23, 1.31, 0], [0, 0, 1.47]]}, {"site": "Sr", "mean": 2.53, "tensor": [[2.42, -0.18, 0], [-0.18, 2.42, 0], [0, 0, 2.76]]}, {"site": "Bi", "mean": 3.98, "tensor": [[3.73, -0.41, 0], [-0.41, 3.73, 0], [0, 0, 4.46]]}, {"site": "F1", "mean": -1.3, "tensor": [[-1.09, -0.52, 0.38], [-0.52, -1.09, 0.38], [0.32, 0.32, -1.71]]}, {"site": "F2", "mean": -1.31, "tensor": [[-1.13, -0.53, -0.44], [-0.53, -1.13, -0.44], [-0.41, -0.41, -1.67]]}, {"site": "F3", "mean": -1.33, "tensor": [[-1.51, -0.89, 0.09], [-0.89, -1.51, 0.09], [0.07, 0.07, -0.96]]}]}, "ground_state": {"method": "r²SCAN", "program": "dft", "energy_above_hull_meV_per_atom": 107, "magnetic_order": "none"}, "notes_on_the_results": {"notes": ["The structure's stability wasn't tested in HSE06. In r²SCAN a vibration at Γ is imaginary, at 49i cm⁻¹."]}, "run_times": {"this_property": ["HSE06 single point (18 atoms, 8 k-points): 16 s on 16 vCPUs (Intel Xeon).", "HSE06 DFPT permittivity and Born charges with their ground state (18 atoms, 8 k-points, further k-points of its own for the field's response): 82 s on 16 vCPUs (Intel Xeon).", "Together these used 26 vCPU-minutes."]}}